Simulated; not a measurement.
{"formula": "Rb2YbCdAs2", "space_group": "P-4m2", "property": "Bader charges", "method": {"name": "r²SCAN+rVV10, with Bader's analysis of the density", "program": "our DFT code", "known_error": "In our tests on over 100 crystals, our DFT code's and VASP's mean charges of an element differed by 0.01 e in the median, and by about 0.3 e at most, in perchlorates, where our DFT code's match a calculation with all the electrons."}, "notes": ["A Bader charge is not an oxidation state: in a salt it's usually smaller, and in an alloy it also counts how the atoms share the space.", "Our own script averages the atoms' charges, and gives any maximum of the density on a bond between two like atoms of a non-metal or metalloid to those atoms.", "The values leave out spin–orbit coupling.", "The remaining notes are on the crystal's structure and ground state.", "r²SCAN binds trivalent Yb too weakly, by about 0.6 eV for each Yb atom beyond its usual error, and divalent YbCl₂ by 0.4, in our tests against measurement.", "r²SCAN puts ytterbium's filled 4f states too high, so the real gap may be much wider than r²SCAN's.", "With spin–orbit coupling a gap in r²SCAN+rVV10 is usually too narrow, so it needn't be nearer the real one than the gap without."], "values": {"mean_charges_e": {"Rb": 0.72, "Yb": 1.35, "Cd": 0.2, "As": -1.5}, "mean_basin_volumes_Å3": {"Rb": 30.6, "Yb": 18.0, "Cd": 23.9, "As": 40.1}}, "structure": {"cell": {"a": 4.741, "c": 8.159}, "sites": [["Rb", "2g", 0, 0.5, 0.3614], ["Yb", "1a", 0, 0, 0], ["Cd", "1b", 0.5, 0.5, 0], ["As", "2g", 0, 0.5, 0.8064]], "relaxed_in": "r²SCAN+rVV10", "starting_structure": "a calculated one from the Open Quantum Materials Database"}, "ground_state": {"method": "r²SCAN+rVV10", "program": "our DFT code", "energy_above_hull_meV_per_atom": 0, "magnetic_order": "none"}, "notes_on_the_results": {"notes": ["The remaining notes are on the crystal's structure and ground state.", "Spin–orbit coupling takes the ground state's density of states at the Fermi level from 0.00 to 1.48 per eV per atom."]}, "run_times": {"this_property": ["Our DFT code, r²SCAN+rVV10 single point with Bader charges (6 atoms, 192 k-points): 35 s on 4 vCPUs (Intel Xeon)."]}}